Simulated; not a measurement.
{"formula": "K2ScTiAs2O", "space_group": "Immm", "property": "relaxed structure and formation energy", "method": {"name": "r²SCAN", "program": "dft", "known_error": "On compounds other than oxides and halides in our tests, it missed measured formation enthalpies by 0.06 eV per atom and volumes by 1.6% on average. Its competing phases and elements may have used any of our builds. Put on one zero, their energies agreed within 0.13 meV per atom in nine of ten, but about one magnetic run in fifty ended in another state."}, "notes": ["A learned potential took the relaxation's first steps, and DFT finished it. No distortion of lower symmetry was looked for, except any that an order of spins or orbitals brings, so the crystal may be unstable against one.", "The hull is built from a list of measured and predicted phases of these elements, in the same method. Most of those were relaxed by a learned potential and then loosely by DFT, which in a few left the potential's cell as it was.", "In our tests the cohesive energies of 22 transition metals missed by 0.4 eV per atom on average, and a compound carries its elements' errors in proportion.", "The states at the Fermi level are averaged over about 0.1 eV.", "Our list of phases has no other structure of this formula, so none was compared.", "r²SCAN can give a metal moments that are too large, or that the real one lacks, and can choose the wrong order."], "caution": "Some of these results are doubtful; see the notes after them.", "structure": {"cell": {"a": 4.186, "b": 4.332, "c": 17.055}, "sites": [["K", "4i", 0, 0, 0.3211], ["Sc", "2b", 0, 0.5, 0.5], ["Ti", "2d", 0.5, 0, 0.5], ["As", "4i", 0, 0, 0.1047], ["O", "2c", 0.5, 0.5, 0]], "relaxed_in": "r²SCAN", "before_relaxation": {"source": "a calculated one from the Open Quantum Materials Database", "space_group": "Immm", "cell": {"a": 4.217, "b": 4.301, "c": 17.083}, "sites": [["K", "4i", 0, 0, 0.3209], ["Sc", "2b", 0, 0.5, 0.5], ["Ti", "2d", 0.5, 0, 0.5], ["As", "4i", 0, 0, 0.105], ["O", "2c", 0.5, 0.5, 0]]}}, "values": {"formation_energy_eV_per_atom": -1.543, "energy_above_hull_meV_per_atom": 45, "cohesive_energy_eV_per_atom": 4.26, "band_gap_eV": 0.0, "states_at_fermi_level_per_eV_per_atom": 0.24, "unenhanced_sommerfeld_coefficient_mJ_per_K2_per_mol_of_atoms": 0.58, "density_g_per_cm3": 3.62, "volume_Å3_per_atom": 22.09, "magnetic_order": "ferromagnetic", "kind_of_order_is_decided_in_this_method": false, "net_moment_μB_per_formula_unit": 0.96, "dimensions_of_bonding": 3, "is_polar": false, "nearest_neighbours_Å": {"Ti–O": 2.09, "Sc–O": 2.17, "Sc–As": 2.75, "K–O": 3.05}, "neighbours": {"K": "1 O at 3.05 Å, 5 As (4 at 3.27 and 1 at 3.69 Å) and 2 Ti at 3.70 Å", "Sc": "2 O at 2.17 Å (180° apart), 4 As at 2.75 Å and 4 Ti at 3.01 Å [ScO₂As₄ octahedron, angles 81 to 99°]", "Ti": "2 O at 2.09 Å (180° apart), 4 As at 2.81 Å and 4 Sc at 3.01 Å [TiO₂As₄ octahedron, angles 79 to 101°]", "As": "2 Sc at 2.75 Å, 2 Ti at 2.81 Å and 5 K (4 at 3.27 and 1 at 3.69 Å)", "O": "2 Ti at 2.09 Å, 2 Sc at 2.17 Å and 2 K at 3.05 Å"}, "shortest_distances_of_other_pairs_Å": {"K–Sc": 3.74, "K–K": 3.87}, "lowest_mixture_of_other_formulas": [{"formula": "K2TiAs2", "space_group": "Ibam", "share_of_atoms": 0.397, "formation_energy_eV_per_atom": -0.826, "structure_is_from": "Alexandria"}, {"formula": "K3ScAs2", "space_group": "Ibam", "share_of_atoms": 0.254, "formation_energy_eV_per_atom": -0.885, "structure_is_by_analogy": true}, {"formula": "Sc2O3", "space_group": "Ia-3", "share_of_atoms": 0.238, "formation_energy_eV_per_atom": -3.857, "structure_is_from": "the Materials Project"}, {"formula": "Ti12As7", "space_group": "P-6", "share_of_atoms": 0.101, "formation_energy_eV_per_atom": -0.997, "structure_is_from": "our own calculations"}, {"formula": "ScAs", "space_group": "Fm-3m", "share_of_atoms": 0.011, "formation_energy_eV_per_atom": -1.593, "structure_is_from": "the Materials Project"}], "energy_above_that_mixture_meV_per_atom": 45}, "notes_on_the_results": {"notes": ["Through its 4 As and 2 O, Sc shares faces with 4 Ti, edges with 2 Sc, and corners with 2 Sc (Sc–O–Sc 180°). Through its 4 As and 2 O, Ti shares faces with 4 Sc, edges with 2 Ti, and corners with 2 Ti (Ti–O–Ti 180°). That count leaves out K.", "The strongest bonds, judged by their lengths, form a three-dimensional network, which would be layers without the K–As bonds of 3.69 Å or more.", "The formation energy is relative to bcc K, hcp Sc (ferromagnetic in r²SCAN, unlike the real metal; the moments lower that metal by about 40 meV per Sc atom), ω-Ti (lower in r²SCAN than its usual form), black As (not its usual form) and O₂ molecules.", "The magnetic order is undecided, since the lowest states are too close to rank with confidence.", "It has no gap, as the valence and conduction bands overlap, by at least 0.44 eV."]}, "run_times": {"relaxation_and_ground_state": ["The learned potential PET-MAD, first guess at the structure, which DFT may not use (7 atoms): 13 s on 4 vCPUs (AMD EPYC).", "r²SCAN single point, 7 runs (7 atoms): from 11 s (320 k-points, light settings) to 41 s (400 k-points, spin-polarised, light settings) on 4 vCPUs (Intel Xeon), summing to 3.3 min.", "r²SCAN single point, 8 runs (spin-polarised): from 12 s (7 atoms, 576 k-points) to 83 s (28 atoms, 144 k-points) on 16 vCPUs (Intel Xeon), summing to 4.4 min.", "r²SCAN relaxation (7 atoms, 243 k-points, spin-polarised, 6 steps): 24 s on 16 vCPUs (Intel Xeon).", "r²SCAN single point with band energies, 4 runs (7 atoms, 576 k-points, spin-polarised): from 10 s (bands at 18 k-points) to 45 s (bands at 856 k-points) on 16 vCPUs (Intel Xeon), summing to 1.7 min.", "Together these used 2.0 vCPU-hours."]}}